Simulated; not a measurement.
{"formula": "AmAgZnP2", "space_group": "P3m1", "property": "electric field gradients and quadrupole couplings", "method": {"name": "r²SCAN", "program": "dft", "known_error": "In our tests on 74 crystals, none a known magnet or with a U, 83 quadrupole couplings lay typically 10% from the measured ones, but small ones can be far off, and in four salts with nearly degenerate d orbitals Fe's Mössbauer splittings were mostly 1.6 to 3 times too large."}, "notes": ["The gradients are for atoms at rest. Vzz is the tensor's principal value of largest size. A coupling is the size of eQVzz/h, for the isotope's tabulated quadrupole moment Q (Stone, IAEA, INDC(NDS)-0833, 2021). A site's number counts its element's sites in the structure's order.", "Spin–orbit coupling is left out, which can move the gradients at and beside Am. In our tests it moved some heavy elements' by next to nothing, and Bi's in Bi₂Se₃ by over half.", "The gradients are those of the magnetic state, whose order, uneven filling of the orbitals or slight distortion can give a site a gradient or an asymmetry that the structure's symmetry forbids. Where it makes a site's atoms differ, the largest is given. An NQR line leaves out the hyperfine field of that order, which would split it.", "The remaining notes are on the crystal's structure and ground state.", "Nearly all the compounds of Am from which the hull is built are copies of like elements' compounds, so a missing competing phase is likelier than usual.", "A partly filled 5f shell has several states in r²SCAN, and a calculation can end in one that is up to 0.1 eV per atom above the lowest, with another gap and another ranking of the magnetic orders. In our tests, r²SCAN's volumes for metals with moments on americium ran from 4 to 15% too large. In our tests against measurement, r²SCAN bound trivalent americium too weakly, by about 0.8 eV for each Am atom, and tetravalent by 0.4. So it can make americium divalent where it really isn't.", "The ground state's moments on americium are the spins alone, without the orbital moments that spin–orbit coupling brings. In trivalent americium, the usual kind, the orbital moment cancels the spin, so americium may really have no moment.", "DFT can miss strong correlation in the 5f bands of americium, so the real states at the Fermi level may be quite different.", "r²SCAN can give a metal moments that are too large, or that the real one lacks, and can choose the wrong order."], "caution": "Some of these results are doubtful; see the notes after them.", "structure": {"cell": {"a": 4.109, "c": 6.743}, "sites": [["Am", "1a", 0, 0, 0], ["Ag", "1b", "1/3", "2/3", 0.3626], ["Zn", "1c", "2/3", "1/3", 0.6183], ["P", "1b", "1/3", "2/3", 0.7456], ["P", "1c", "2/3", "1/3", 0.2377]], "relaxed_in": "r²SCAN", "starting_structure": "a guess, made by putting other elements into another crystal's structure, with its cell estimated from like compounds, by learned potentials and a fit to DFT's volumes"}, "values": {"sites": {"Am": {"Vzz_1e21_V_per_m2": null}, "Ag": {"Vzz_1e21_V_per_m2": 0.98, "asymmetry": 0.0}, "Zn": {"Vzz_1e21_V_per_m2": -0.38, "asymmetry": 0.0, "Vzz_axis": "along c (towards a neighbouring P)", "isotope": "67Zn", "quadrupole_coupling_size_MHz": 1.13, "highest_NQR_line_MHz": 0.338}, "P1": {"Vzz_1e21_V_per_m2": -0.55, "asymmetry": 0.0}, "P2": {"Vzz_1e21_V_per_m2": 1.18, "asymmetry": 0.0}}}, "ground_state": {"method": "r²SCAN", "program": "dft", "energy_above_hull_meV_per_atom": 28, "magnetic_order": "ferromagnetic", "kind_of_order_is_decided_in_this_method": false}, "notes_on_the_results": {"notes": ["In 10²¹ V/m², Vzz comes out as +4.97 (asymmetry 0.00) at Am. That isn't given as a value, since the f shell may be partly filled, and this calculation can't be relied on for which of its orbitals are filled.", "At Ag, P1 and P2, a coarser mesh of k-points may change the gradient by up to a quarter, or by 0.04 × 10²¹ V/m² where it is small.", "The remaining notes are on the crystal's structure and ground state.", "The magnetic order is undecided, since the lowest states are too close to rank with confidence."]}, "run_times": {"this_property": ["r²SCAN single point with electric field gradients, 2 runs (5 atoms, spin-polarised): 66 s (2,304 k-points) and 2.0 min (4,356 k-points) on 16 vCPUs (Intel Xeon)."]}}